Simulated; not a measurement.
{"formula": "ZrNiZn4", "space_group": "Pmma", "property": "optical response and colour of a metal", "method": {"name": "r²SCAN", "program": "dft", "known_error": "In our tests on 21 metals, its reflectance near 633 nm missed the measured one by 4 percentage points in the median, but by 19 to 28 in copper, TiN and AuAl₂, and in an earlier test by 38 in VN."}, "notes": ["The spectrum is that of independent particles, without local fields or spin–orbit coupling. The free electrons' damping isn't calculated, but taken as 0.1 eV. The transitions between bands are smeared by 0.1 eV, and their lifetimes, which would smooth peaks and dips, are left out.", "A reflectance is a flat surface's at normal incidence, and the colour is that of its mirror reflection in daylight. They and ε are means over polarisations. The film is free-standing and has that mean ε, and the sunlight is AM1.5G. The sphere is far smaller than the wavelength, and a value for a range is a mean over photon energy. The dip is the lowest clear local minimum from 390 to 750 nm, and its place is only rough.", "The lowest plasmon is taken as the first energy at which ε₁ rises through zero with an ε₂ under 2, or under 5 if that zero is sharp. The strongest peak of energy loss can lie far higher. Over 8 eV ε₁ often grazes zero, so the plasmon can be many eV wide, and another zero could have counted. Its energy hasn't been tested against measurement."], "values": {"unscreened_plasma_energy_of_free_electrons_eV": 3.73, "least_unscreened_plasma_energy_over_polarisations_eV": 2.98, "polarisation_of_plasmon_and_onset": "along b", "lowest_plasmon_eV": 14.17, "interband_onset_eV": null, "reflectance_percent": {"450 nm": 53, "550 nm": 51, "633 nm": 53, "650 nm": 54}, "permittivity_at_633_nm": {"ε1": -0.49, "ε2": 19}, "dip_in_reflectance": {"wavelength_nm": 570, "reflectance_percent": 49}, "interband_ε2": {"0.5 eV": 67, "0.75 eV": 28, "1 eV": 33, "1.25 eV": 28, "1.5 eV": 29, "2 eV": 18, "3 eV": 14, "5 eV": 9.1}, "plasmonic_quality_−ε1/ε2_at_633_nm": 0.03, "colour_CIELAB": {"L*": 77, "a*": 0, "b*": -2, "C*": 2}, "sunlight_absorbed_by_an_opaque_piece_percent": 42, "daylight_through_a_10_nm_film_percent": 23, "width_of_hyperbolic_range_eV": 0.0, "absorption_of_a_small_sphere_in_water_um2_per_um3": {"400 to 700 nm": 14, "700 to 1350 nm": 4.9}, "mean_interband_ε2_from_800_to_2500_nm": 34}, "structure": {"cell": {"a": 6.717, "b": 4.017, "c": 6.59}, "sites": [["Zr", "2e", 0.25, 0, 0.3799], ["Ni", "2e", 0.25, 0, 0.7612], ["Zn", "2a", 0, 0, 0], ["Zn", "2f", 0.25, 0.5, 0.0453], ["Zn", "4j", 0.0555, 0.5, 0.6837]], "relaxed_in": "r²SCAN", "starting_structure": "a calculated one from the Alexandria database"}, "ground_state": {"method": "r²SCAN", "program": "dft", "energy_above_hull_meV_per_atom": 25, "magnetic_order": "none"}, "notes_on_the_results": {"notes": ["The free electrons' plasma energy is 3.73 eV (3.0 along a, 4.5 along b and 3.6 along c). The plasmon is given for light polarised along b, where the crystal conducts best. That polarisation's ε₁ first rises through zero at 1.28 eV, but with an ε₂ of 20 that is too damped to count as a plasmon. The lowest zero that is sharp, or has little loss, is the plasmon at 14.17 eV.", "For light polarised along b, the ε₂ of the transitions between bands is already over 1 at 0.3 eV, the lowest energy that is looked at, so no onset is given. A clear window, in which it stays under 1 just above the plasmon, is looked for only where the plasmon lies under 5 eV.", "At 633 nm, by axis, ε is −0.75 + 17i along a, −0.83 + 13i along b and 0.11 + 25i along c. Depending on the polarisation, it reflects 52% along a, 48% along b and 57% along c, a contrast of 10 points by the unrounded values.", "The absorption of a small sphere of it in water has no strong, clear peak between 0.5 and 5 eV, but rises to 59 μm² per μm³ by 5 eV. The sphere's plasmon needs ε₁ near −3.5 and a small ε₂.", "From 2.36 eV to 4.37 eV, ε₁ is negative for one polarisation and positive for another, and that is the widest of several such stretches. But to count as hyperbolic it has to be larger in size than ε₂ in both, and no such range is 0.05 eV wide. Within that stretch it comes nearest at 3.92 eV, where ε is −1.7 + 12i along a, 3.1 + 13i along b and −3.5 + 15i along c."]}, "run_times": {"this_property": ["r²SCAN single point with independent-particle optics (12 atoms, 350 k-points, 175-point k-mesh for the optics, 155 bands, k·p interpolation between the k-points): 1.9 min on 4 vCPUs (AMD EPYC)."]}}